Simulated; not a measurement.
{"formula": "Cu3(PO4)F3", "space_group": "R3", "property": "refractive index and optical absorption", "method": {"name": "r²SCAN by independent particles, moved to HSE06's gap, without excitons, local fields, phonons or spin–orbit coupling", "program": "dft", "known_error": "We have no test on magnets, and in our tests on 54 other crystals with direct gaps over 1.2 eV, it missed the refractive index measured below the gap by 3% on average."}, "notes": ["The onsets share the error of HSE06's gap. In our tests on nine magnetic oxides of copper, HSE06's gap was always wider than the measured one, by 1.4 eV on average.", "The remaining notes are on the crystal's structure and ground state.", "r²SCAN can choose the wrong magnetic order, or give one to a crystal that really has none."], "caution": "Some of these results are doubtful; see the notes after them.", "structure": {"cell": {"a": 11.045, "c": 4.484}, "sites": [["Cu", "9b", 0.0329, 0.187, 0], ["P", "3a", 0, 0, 0.5496], ["O", "3a", 0, 0, 0.1938], ["O", "9b", 0.0408, 0.8932, 0.6586], ["F", "9b", 0.1311, 0.3833, 0.9486]], "relaxed_in": "r²SCAN", "starting_structure": "a calculated one from the Open Quantum Materials Database"}, "values": {"refractive_index_at_long_wavelengths": 1.65, "electronic_permittivity": 2.71, "refractive_index_at_589_nm": 1.69, "refractive_index_at_589_nm_by_polarisation": {"across c": 1.67, "along c": 1.73}, "birefringence_at_long_wavelengths": 0.045, "birefringence_at_589_nm": 0.053, "abbe_number": 19, "onset_of_direct_absorption_at_1_per_μm_eV": 4.03, "onset_above_band_gap_eV": 0.0, "onset_of_direct_absorption_at_10_per_μm_eV": 4.08, "direct_absorption_at_589_nm_per_μm": 0, "efficiency_of_an_ideal_solar_cell_0.5_μm_thick_by_direct_absorption_percent": 0.0}, "ground_state": {"method": "r²SCAN", "program": "dft", "energy_above_hull_meV_per_atom": 127, "magnetic_order": "antiferromagnetic"}, "notes_on_the_results": {"notes": ["Every transition is moved up by 2.31 eV, which makes the least direct gap 4.03 eV, as in HSE06. That is also its band gap.", "The transition across r²SCAN's least direct gap is weak: its Kane energy 2|p|²/m is 0.03 eV, as a mean over polarisations (0.00 across c and 0.09 along c). No transition at that point up to 3.0 eV higher has a mean Kane energy of 1 eV. But absorption is strong just above that gap, so the transition across the least direct gap doesn't describe the edge.", "Up to 11 eV, the mean ε₂, smoothed by 0.1 eV, has peaks of 3.7 at 4.3 eV, 1.6 at 5.6 eV, 0.89 at 6.3 eV and 0.99 at 7.3 eV.", "The shift exceeds the gap that it corrects, so the strength of the absorption near the edge is uncertain. Where that absorption is strong, the index is uncertain too, even at long wavelengths. In a magnet one shift for all transitions is crude, and those within an ion's own shell, which colour many such crystals, are missing.", "The remaining notes are on the crystal's structure and ground state.", "Without a U, the gap in r²SCAN of a compound with moments on an open d shell can be several times too narrow."]}, "run_times": {"this_property": ["HSE06 single point with band energies (22 atoms, 3×3×3 k-mesh, bands at 5 k-points, spin-polarised): 89 s on 16 vCPUs (AMD EPYC).", "r²SCAN single point with independent-particle optics (22 atoms, 160 k-points, 175 bands, k·p interpolation between the k-points, spin-polarised): 76 s on 16 vCPUs (AMD EPYC).", "r²SCAN single point with independent-particle optics (22 atoms, 160 k-points, 1 k-point for the optics, 32 empty bands, spin-polarised): 45 s on 16 vCPUs (AMD EPYC).", "Together these used 56 vCPU-minutes."]}}